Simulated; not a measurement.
{"formula": "CsNdNb2O7", "space_group": "P4/mmm", "property": "band gap under pressure", "method": {"name": "r²SCAN, from cells of slightly less and more volume with the shape and atoms relaxed, at 0 K", "program": "our DFT code", "known_error": "In our tests of r²SCAN on nine mostly stiff crystals without moments, the gap's dE/d ln V was on average 1.0 eV from the measured one and its dE/dP 7 meV per GPa, though a soft crystal's error per GPa can be many times that; none of those tests used our PAW files with 4f in the core."}, "notes": ["With 4f held in the core, the band edges are those of the other electrons, and the real crystal may have a 4f level between them.", "The remaining notes are on the crystal's structure and ground state.", "Nd is calculated as trivalent, with its 4f electrons held in the core, so their moment and levels are left out. Its PAW file is pslibrary's, regenerated with an added f projector that was set by agreement with VASP.", "The gap in r²SCAN is typically 20 to 30% too narrow, by our tests."], "caution": "Some of these results are doubtful; see the notes after them.", "values": {"gap_slope_with_pressure_meV_per_GPa": 7.8, "gap_slope_with_log_volume_eV": -0.61, "least_direct_gap_slope_with_log_volume_eV": -0.13, "hydrostatic_bulk_modulus_GPa": 77.2}, "structure": {"cell": {"a": 3.888, "c": 11.32}, "sites": [["Cs", "1a", 0, 0, 0], ["Nd", "1b", 0, 0, 0.5], ["Nb", "2h", 0.5, 0.5, 0.3025], ["O", "1d", 0.5, 0.5, 0.5], ["O", "2h", 0.5, 0.5, 0.1456], ["O", "4i", 0, 0.5, 0.3408]], "relaxed_in": "r²SCAN", "starting_structure": "a calculated one from the Open Quantum Materials Database"}, "ground_state": {"method": "r²SCAN", "program": "our DFT code", "energy_above_hull_meV_per_atom": 42, "band_gap_eV": 1.9, "magnetic_order_without_4f_moments": "none"}, "notes_on_the_results": {"notes": ["With 2% less and more volume (steps of 0.02 in ln V), and the shape and atoms relaxed, the pressure changes by +1.64 and −1.44 GPa, which is a bulk modulus of 77.2 GPa. Each 1% of volume changes a by 0.18% and c by 0.64%.", "The r²SCAN gap changes by +12 meV when squeezed and by −12 meV when stretched, so dE/d ln V is −0.61 eV and dE/dP is 7.8 meV per GPa.", "The least direct gap changes by −1 meV when squeezed and by −7 meV when stretched, so its dE/d ln V is −0.13 eV and its dE/dP is 1.7 meV per GPa. The two sides differ, so that slope is rough.", "A slope of under 1 eV in the volume is within the method's error, so even its sign is unsure.", "The remaining notes are on the crystal's structure and ground state.", "Another structure of this formula, a measured one (COD 1532290) in space group Pmc2_1, lies 29 meV per atom below the crystal."]}, "run_times": {"this_property": ["Our DFT code, r²SCAN relaxation in a fixed cell, 5 runs (11 atoms, 256 k-points): from 9 s (1 step) to 14 s (4 steps) on 16 vCPUs, summing to 59 s.", "Our DFT code, r²SCAN single point with band energies, 3 runs (11 atoms, 50 k-points, bands at 24 k-points): 10 s each on 4 vCPUs (AMD EPYC), summing to 30 s.", "Together these used 18 vCPU-minutes."]}}